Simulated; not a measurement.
{"material": "amorphous SiO₂/largely crystalline HfO₂ with an oxide layer of 75% Li and 25% Mo", "family": "dipole layers between amorphous silica and largely crystalline hafnia", "design": {"dopant": "Mo", "codopant": "Li", "share": 75}, "added_cations_1e14_per_cm2": {"Li": 5.44, "Mo": 1.81}, "method": "Learned potentials made this structure. NEP89 quenched the two films, and PET-MAD relaxed them, and then, with every mass set to 25 u, melted the middle of the stack at 5000 K, held it at 3200 K for 4.5 ps, cooled it to 1400 K in 9 ps and then to 100 K, and relaxed it. r²SCAN at 500 eV (PAW, Γ point, dipole correction) then relaxed it for up to 12 steps, towards 0.12 eV/Å. Atoms tagged 0 stayed where the potentials put them, and those tagged 2 moved as one body. The undoped stacks' and crystalline oxides' values were calculated beforehand in the DFT code, with the same PAW files. A threshold shift is the vacuum step of a blank, which is the same stack with a layer of HfO₂, less this stack's.", "check_against_measurements": "This method missed its check: for six elements, differences between mean shifts were 0.32 V off, where 0.25 was allowed and predicting no change gives 0.44. That supports a large change's direction, and not its size. The other quantities are unchecked. No measured shift was compared for Li. No measured shift was compared for Mo.", "limits": "There is no silicon channel, gate metal or fixed charge, and the layer was put at the interface by hand. The potentials have no explicit long-range electrostatics. PET-MAD's energies favour large dipoles more than r²SCAN's do, so it probably exaggerates differences between layers. The slab's free faces can set its gap. The melt's height is fixed by an assumed volume for each oxide, which the added thickness mostly repeats.", "note": "This is one small glass. Its step scatters from glass to glass by 0.6 to 1.2 V, depending on the layer, so only the mean of many is a prediction. A state's shares are as the DFT code divides it among the atoms, and another division would give other shares.", "zero_of_the_shifts": "The blank only adds HfO₂ to HfO₂, which should shift nothing, yet its vacuum step lies 0.26 ± 0.05 V from that of the stack with no layer, for an unknown cause. So the zero of these shifts is unsure by about that much, and those from the blank were mostly more negative than the measured ones.", "threshold_shift_of_all_cells_V": {"mean": -0.818, "standard_error": 0.082, "cells": 128, "mean_from_the_stack_with_no_layer": -0.553}, "r2SCAN": {"vacuum_step_hafnia_less_silica_eV": -1.468, "slab_gap_eV": 2.363, "highest_filled_state_shares": {"O": 0.94, "Si": 0.02, "Hf": 0.03, "Li": 0.02, "Mo": 0.0}, "lowest_empty_state_shares": {"O": 0.37, "Si": 0.01, "Hf": 0.03, "Li": 0.01, "Mo": 0.59}, "threshold_shift_V": 0.502, "largest_force_left_eV_per_angstrom": 0.071, "dopants": {"Li": {"effective_coordination_number": 3.01, "oxygen_bond_angstrom": 1.924, "share_of_its_oxygens_on_Si": 0.65, "share_of_its_oxygens_on_Hf": 0.59}, "Mo": {"effective_coordination_number": 4.91, "oxygen_bond_angstrom": 1.847, "share_of_its_oxygens_on_Si": 0.36, "share_of_its_oxygens_on_Hf": 0.55}}, "Si_O_Si_bridges": 40, "oxygens_on_one_Si": 16, "O_O_bonds": 0}, "HSE06_on_that_structure": {"vacuum_step_hafnia_less_silica_eV": -1.578, "slab_gap_eV": 3.422}, "structure_from_the_learned_potentials": {"cell_angstrom": [10.5, 10.5, 28.0], "elements": "O Si Si Si O O O Si O O O O O O O Si O O Si Si O O Si O O Si O O Si O Si O Si O Si O O O Si O O O O O Si Si O O O Si O O O O Si O O Si O O O O O Si O Si O Si Si Si O O O O Hf O O O Hf Hf O Hf O Hf Hf O O Hf O O O O Hf O O O O Hf Hf O O O Hf O O Hf O O O O Hf O Hf Hf O O Hf Hf Hf O O O O O O O O O Hf O O Hf Hf Hf Hf O O O O Hf O O O O Li O Li O Li Li O O Mo Li O O Mo O O O Li", "tags": "00010101100101010011101101110001011110000001000010010101011110101100010112121211111222221212111212222222112122211212121121221211112122121122211111111111111111111", "positions_angstrom": [[7.743, 0.365, 5.531], [9.655, 6.299, 8.15], [7.18, 1.645, 6.406], [9.879, 7.169, 10.898], [1.966, 5.513, 5.733], [2.745, 3.819, 9.743], [10.245, 7.582, 7.365], [1.563, 9.035, 10.164], [1.895, 1.615, 10.92], [6.762, 8.245, 5.336], [7.498, 1.3, 7.984], [0.345, 10.135, 10.362], [8.402, 5.485, 7.499], [2.85, 1.004, 13.504], [0.429, 5.288, 8.071], [8.674, 2.087, 11.621], [3.124, 0.401, 6.757], [3.268, 7.054, 7.495], [2.102, 2.384, 13.689], [2.954, 2.818, 11.007], [5.76, 4.489, 11.425], [9.973, 4.476, 5.779], [5.846, 2.878, 11.725], [4.294, 6.522, 12.399], [5.882, 6.712, 7.324], [0.043, 8.701, 15.283], [9.101, 8.481, 11.472], [7.34, 10.021, 10.058], [1.796, 0.036, 7.627], [5.55, 1.588, 6.207], [4.544, 6.226, 8.082], [2.496, 9.129, 11.469], [3.195, 3.532, 8.174], [9.051, 6.69, 9.572], [10.266, 5.851, 15.525], [8.778, 6.061, 16.083], [0.318, 7.17, 14.743], [1.057, 1.199, 8.522], [6.973, 10.341, 8.533], [4.412, 6.795, 5.197], [4.245, 4.676, 7.7], [9.366, 8.758, 5.345], [4.045, 2.17, 8.282], [7.223, 2.412, 10.944], [7.913, 9.271, 5.926], [8.308, 4.665, 6.102], [7.144, 5.593, 5.298], [2.264, 9.379, 8.673], [2.505, 3.49, 12.483], [2.872, 6.86, 5.918], [5.365, 10.351, 8.175], [4.474, 2.281, 11.048], [7.734, 9.245, 7.574], [4.724, 6.324, 9.695], [6.051, 6.814, 5.712], [9.843, 2.162, 10.456], [7.751, 3.126, 6.076], [8.039, 9.673, 11.484], [6.601, 6.9, 11.588], [0.837, 7.588, 10.279], [10.417, 4.539, 14.627], [1.903, 3.441, 7.162], [0.566, 9.707, 14.154], [0.908, 4.65, 6.639], [0.512, 2.134, 13.868], [5.284, 6.034, 11.195], [0.64, 10.018, 6.656], [0.274, 8.526, 6.165], [4.538, 0.976, 7.325], [0.589, 1.199, 10.06], [1.712, 7.989, 5.527], [8.767, 0.522, 12.099], [5.831, 4.132, 18.987], [2.268, 5.852, 20.982], [10.321, 2.258, 18.632], [10.241, 2.357, 20.775], [8.889, 3.058, 12.893], [2.269, 9.353, 20.985], [7.542, 0.756, 17.286], [5.018, 6.123, 18.669], [6.472, 7.482, 14.923], [10.216, 5.956, 18.678], [9.295, 0.183, 17.922], [3.735, 9.351, 22.382], [6.399, 0.608, 21.28], [7.514, 2.36, 20.983], [4.986, 5.858, 20.798], [6.399, 7.606, 21.28], [8.06, 3.648, 15.509], [5.03, 0.605, 22.755], [6.402, 6.047, 17.263], [7.845, 4.108, 22.799], [10.483, 9.234, 18.607], [0.691, 4.046, 19.098], [3.401, 5.563, 17.569], [7.512, 9.358, 20.985], [3.86, 0.445, 18.488], [3.734, 2.351, 22.382], [8.991, 2.356, 22.363], [10.284, 7.607, 22.73], [7.843, 0.609, 22.798], [10.24, 5.856, 20.775], [3.733, 5.852, 22.38], [4.986, 9.357, 20.799], [0.734, 5.888, 16.878], [2.57, 9.548, 13.413], [2.586, 7.601, 22.798], [8.954, 8.886, 15.524], [2.587, 4.102, 22.798], [5.03, 7.603, 22.755], [1.155, 0.602, 21.263], [10.451, 2.596, 16.492], [2.45, 7.272, 16.563], [1.154, 4.101, 21.26], [6.376, 0.64, 19.114], [2.586, 0.601, 22.803], [7.3, 4.165, 17.41], [8.991, 5.855, 22.362], [4.847, 2.125, 18.637], [3.397, 3.075, 17.591], [10.285, 4.103, 22.731], [6.127, 7.69, 19.249], [10.282, 0.606, 22.731], [5.03, 4.105, 22.756], [1.072, 7.544, 19.162], [4.987, 2.358, 20.799], [6.115, 2.238, 17.01], [3.898, 7.939, 17.892], [5.09, 9.408, 18.627], [2.648, 3.054, 15.054], [2.269, 2.35, 20.984], [5.734, 7.936, 13.216], [1.154, 7.603, 21.26], [8.99, 9.356, 22.363], [7.596, 7.662, 16.533], [7.513, 5.857, 20.983], [9.099, 7.769, 18.235], [8.576, 4.946, 18.61], [7.844, 7.606, 22.797], [6.399, 4.107, 21.281], [10.24, 9.356, 20.775], [4.543, 9.46, 13.387], [0.919, 0.626, 19.158], [8.368, 2.479, 18.168], [7.965, 5.564, 11.754], [5.172, 4.236, 15.685], [6.325, 2.904, 14.839], [2.859, 8.285, 14.983], [2.954, 5.608, 13.293], [10.245, 4.47, 12.748], [0.866, 8.787, 16.737], [9.807, 5.973, 11.922], [9.53, 2.69, 14.972], [5.551, 0.466, 13.136], [8.54, 1.173, 15.276], [6.967, 9.445, 12.65], [3.524, 4.225, 16.163], [6.543, 9.453, 17.128], [5.886, 2.339, 13.213], [2.813, 5.656, 15.209], [9.088, 10.304, 13.957]]}, "structure_after_r2SCAN": {"cell_angstrom": [10.5, 10.5, 28.0], "elements": "O Si Si Si O O O Si O O O O O O O Si O O Si Si O O Si O O Si O O Si O Si O Si O Si O O O Si O O O O O Si Si O O O Si O O O O Si O O Si O O O O O Si O Si O Si Si Si O O O O Hf O O O Hf Hf O Hf O Hf Hf O O Hf O O O O Hf O O O O Hf Hf O O O Hf O O Hf O O O O Hf O Hf Hf O O Hf Hf Hf O O O O O O O O O Hf O O Hf Hf Hf Hf O O O O Hf O O O O Li O Li O Li Li O O Mo Li O O Mo O O O Li", "tags": "00010101100101010011101101110001011110000001000010010101011110101100010112121211111222221212111212222222112122211212121121221211112122121122211111111111111111111", "positions_angstrom": [[7.743, 0.365, 5.531], [9.655, 6.299, 8.15], [7.18, 1.645, 6.406], [9.905, 7.247, 10.873], [1.966, 5.513, 5.733], [2.741, 3.9, 9.707], [10.245, 7.582, 7.365], [1.638, 9.067, 10.188], [2.126, 1.659, 10.872], [6.762, 8.245, 5.336], [7.498, 1.3, 7.984], [0.498, 10.227, 10.471], [8.402, 5.485, 7.499], [3.06, 1.228, 13.504], [0.429, 5.288, 8.071], [8.815, 2.227, 11.518], [3.124, 0.401, 6.757], [3.268, 7.054, 7.495], [2.241, 2.57, 13.633], [3.087, 2.95, 10.97], [6.066, 4.695, 11.446], [9.973, 4.476, 5.779], [6.049, 3.061, 11.649], [4.442, 6.634, 12.378], [5.882, 6.712, 7.324], [0.232, 8.895, 15.072], [9.187, 8.605, 11.378], [7.318, 10.072, 10.071], [1.796, 0.036, 7.627], [5.55, 1.588, 6.207], [4.544, 6.226, 8.082], [2.651, 9.13, 11.424], [3.195, 3.532, 8.174], [9.078, 6.717, 9.568], [10.486, 6.062, 15.317], [9.023, 6.281, 15.95], [0.514, 7.373, 14.513], [1.057, 1.199, 8.522], [6.973, 10.341, 8.533], [4.412, 6.795, 5.197], [4.245, 4.676, 7.7], [9.366, 8.758, 5.345], [4.045, 2.17, 8.282], [7.389, 2.579, 10.812], [7.913, 9.271, 5.926], [8.308, 4.665, 6.102], [7.144, 5.593, 5.298], [2.264, 9.379, 8.673], [2.628, 3.654, 12.408], [2.872, 6.86, 5.918], [5.365, 10.351, 8.175], [4.647, 2.563, 10.966], [7.734, 9.245, 7.574], [4.768, 6.344, 9.687], [6.051, 6.814, 5.712], [10.062, 2.307, 10.451], [7.751, 3.126, 6.076], [8.126, 9.783, 11.449], [6.698, 7.141, 11.49], [0.877, 7.64, 10.282], [10.61, 4.736, 14.432], [1.903, 3.441, 7.162], [0.734, 9.92, 13.959], [0.908, 4.65, 6.639], [0.652, 2.294, 13.673], [5.424, 6.186, 11.164], [0.64, 10.018, 6.656], [0.274, 8.526, 6.165], [4.538, 0.976, 7.325], [0.756, 1.267, 10.093], [1.712, 7.989, 5.527], [8.862, 0.664, 11.972], [6.127, 4.38, 18.806], [2.568, 6.112, 20.751], [10.606, 2.508, 18.402], [10.541, 2.617, 20.544], [9.014, 3.211, 12.784], [2.569, 9.613, 20.754], [7.819, 1.014, 17.082], [5.277, 6.368, 18.457], [6.621, 7.696, 14.857], [10.475, 6.202, 18.456], [9.581, 0.435, 17.681], [4.035, 9.611, 22.151], [6.699, 0.868, 21.05], [7.814, 2.62, 20.752], [5.286, 6.118, 20.567], [6.699, 7.866, 21.05], [8.255, 3.892, 15.328], [5.329, 0.865, 22.524], [6.632, 6.224, 17.047], [8.145, 4.368, 22.568], [10.74, 9.491, 18.388], [0.98, 4.294, 18.867], [3.632, 5.828, 17.414], [7.811, 9.618, 20.755], [4.159, 0.704, 18.229], [4.034, 2.611, 22.152], [9.291, 2.616, 22.132], [10.584, 7.867, 22.499], [8.143, 0.869, 22.567], [10.54, 6.116, 20.544], [4.033, 6.112, 22.149], [5.286, 9.617, 20.568], [0.974, 6.101, 16.655], [2.76, 9.775, 13.304], [2.886, 7.861, 22.568], [9.149, 9.066, 15.344], [2.886, 4.362, 22.567], [5.33, 7.863, 22.525], [1.455, 0.862, 21.032], [10.645, 2.798, 16.275], [2.675, 7.534, 16.447], [1.454, 4.361, 21.03], [6.66, 0.893, 18.908], [2.886, 0.861, 22.572], [7.597, 4.406, 17.246], [9.291, 6.115, 22.132], [5.125, 2.388, 18.418], [3.685, 3.371, 17.455], [10.585, 4.363, 22.5], [6.435, 7.933, 18.997], [10.582, 0.866, 22.5], [5.33, 4.365, 22.526], [1.384, 7.8, 18.901], [5.287, 2.618, 20.569], [6.393, 2.509, 16.799], [4.19, 8.192, 17.697], [5.371, 9.668, 18.406], [2.661, 3.324, 14.995], [2.569, 2.61, 20.754], [5.846, 8.107, 13.158], [1.454, 7.863, 21.03], [9.29, 9.616, 22.132], [7.812, 7.887, 16.411], [7.813, 6.117, 20.753], [9.361, 8.015, 18.084], [8.852, 5.184, 18.466], [8.144, 7.866, 22.566], [6.699, 4.367, 21.05], [10.54, 9.616, 20.544], [4.723, 9.682, 13.167], [1.205, 0.876, 18.934], [8.639, 2.714, 18.01], [7.972, 5.657, 11.761], [5.28, 4.423, 15.385], [6.49, 3.056, 14.76], [3.102, 8.562, 14.87], [2.997, 5.829, 13.163], [10.415, 4.567, 12.554], [1.062, 8.996, 16.517], [9.8, 6.092, 11.935], [9.688, 2.906, 14.775], [5.858, 0.602, 13.096], [8.69, 1.386, 15.093], [7.191, 9.576, 12.729], [3.684, 4.485, 15.986], [6.818, 9.718, 16.924], [6.114, 2.458, 13.11], [3.031, 5.958, 15.066], [9.159, 10.448, 13.845]]}, "run_times": ["melt and quench of 2 cells with the learned potential PET-MAD, 64 runs (161 atoms): 2,026 to 5,312 s each on 4 vCPUs (AMD EPYC, Intel Xeon).", "r²SCAN relaxation, 128 runs (161 atoms): 101 to 1,311 s each on 16 vCPUs (AMD EPYC, Intel Xeon).", "HSE06 single point, 4 runs (161 atoms): 416 to 1,036 s each on 16 vCPUs (AMD EPYC, Intel Xeon)."]}